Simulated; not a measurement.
{"formula": "Rh8Pt3", "space_group": "C2/m", "property": "relaxed structure and formation energy", "method": {"name": "r²SCAN", "program": "dft", "known_error": "On alloys and other crystals with few anions or none in our tests, it missed measured formation enthalpies by 0.05 eV per atom and volumes by 1.5% on average. Its competing phases and elements may have used any of our builds. Put on one zero, their energies agreed within 0.13 meV per atom in nine of ten, but about one magnetic run in fifty ended in another state."}, "notes": ["A learned potential took the relaxation's first steps, and DFT finished it. No distortion of lower symmetry was looked for, except any that an order of spins or orbitals brings, so the crystal may be unstable against one.", "The values with spin–orbit coupling rest on a further run, with no atom moved. All the others leave it out.", "The hull is built from a list of measured and predicted phases of these elements, in the same method. Most of those were relaxed by a learned potential and then loosely by DFT, which in a few left the potential's cell as it was.", "In our tests the cohesive energies of 22 transition metals missed by 0.4 eV per atom on average, and a compound carries its elements' errors in proportion.", "The states at the Fermi level are averaged over about 0.1 eV.", "A label such as Rh1 counts that element's sites, in the structure's order.", "The formation energy is relative to fcc Rh and fcc Pt.", "Our list of phases has no other structure of this formula, so none was compared."], "structure": {"cell": {"a": 8.588, "b": 3.835, "c": 9.79, "beta": 105.25}, "sites": [["Rh", "4i", 0.1813, 0, 0.2724], ["Rh", "4i", 0.2721, 0, 0.9083], ["Rh", "4i", 0.3616, 0, 0.5452], ["Rh", "4i", 0.454, 0, 0.1805], ["Pt", "2a", 0, 0, 0], ["Pt", "4i", 0.0909, 0, 0.6379]], "relaxed_in": "r²SCAN", "before_relaxation": {"source": "a guess, made by putting other elements into another crystal's structure, and relaxing or resizing it with learned potentials", "space_group": "C2/m", "cell": {"a": 8.592, "b": 3.84, "c": 9.804, "beta": 105.23}, "sites": [["Rh", "4i", 0.1806, 0, 0.2722], ["Rh", "4i", 0.2731, 0, 0.9088], ["Rh", "4i", 0.3629, 0, 0.5451], ["Rh", "4i", 0.4536, 0, 0.1806], ["Pt", "2a", 0, 0, 0], ["Pt", "4i", 0.0919, 0, 0.6381]]}}, "values": {"formation_energy_eV_per_atom": -0.024, "energy_above_hull_meV_per_atom": 0, "cohesive_energy_eV_per_atom": 5.53, "band_gap_eV": 0.0, "states_at_fermi_level_per_eV_per_atom": 1.37, "unenhanced_sommerfeld_coefficient_mJ_per_K2_per_mol_of_atoms": 3.23, "density_g_per_cm3": 15.04, "volume_Å3_per_atom": 14.14, "magnetic_order": "none", "formation_energy_with_spin_orbit_eV_per_atom": -0.03, "band_gap_with_spin_orbit_eV": 0.0, "states_at_fermi_level_with_spin_orbit_per_eV_per_atom": 1.36, "dimensions_of_bonding": 3, "is_polar": false, "nearest_neighbours_Å": {"Rh–Pt": 2.69, "Rh–Rh": 2.69}, "neighbours": {"Rh1": "4 Pt at 2.71 Å and 8 Rh (7 at 2.71 and 1 at 2.72 Å) [cuboctahedron]", "Rh2": "4 Pt (1 at 2.69, 1 at 2.71 and 2 at 2.72 Å) and 8 Rh (2 at 2.70, 4 at 2.71 and 2 at 2.72 Å) [cuboctahedron]", "Rh3": "7 Rh at 2.69 to 2.75 Å and 5 Pt (1 at 2.71 and 4 at 2.73 Å) [cuboctahedron]", "Rh4": "8 Rh at 2.70 to 2.74 Å and 4 Pt at 2.71 Å [cuboctahedron]", "Pt1": "12 Rh (8 at 2.71 and 4 at 2.72 Å) [cuboctahedron]", "Pt2": "11 Rh (1 at 2.69, 6 at 2.71 and 4 at 2.73 Å) and 1 Pt at 2.74 Å [cuboctahedron]"}, "lowest_mixture_of_other_formulas": [{"formula": "Rh3Pt", "space_group": "I4/mmm", "share_of_atoms": 0.909, "formation_energy_eV_per_atom": -0.023, "structure_is_from": "the Materials Project"}, {"formula": "RhPt", "space_group": "I4_1/amd", "share_of_atoms": 0.091, "formation_energy_eV_per_atom": -0.029, "structure_is_from": "Alexandria"}], "energy_above_that_mixture_meV_per_atom": 0}, "notes_on_the_results": {"notes": ["The relaxed crystal is itself among the listed phases, one built by analogy with a form of Pt₃Zn₈.", "No lower state came from starting with parallel or opposed spins."]}, "run_times": {"relaxation_and_ground_state": ["The learned potential PET-MAD, first guess at the structure, which DFT may not use (11 atoms): 12 s on 4 vCPUs (AMD EPYC).", "r²SCAN single point, 2 runs (11 atoms): 15 s (240 k-points, light settings) and 19 s (60 k-points, spin-polarised) on 4 vCPUs (AMD EPYC).", "r²SCAN single point, 21 runs (11 atoms): from 11 s to 20 s (both of those: 240 k-points, spin-polarised, light settings) on 16 vCPUs, summing to 5.2 min.", "r²SCAN relaxation (11 atoms, 288 k-points, 5 steps): 14 s on 16 vCPUs (AMD EPYC).", "r²SCAN single point with band energies (11 atoms, 300 k-points, bands at 420 k-points): 27 s on 16 vCPUs (AMD EPYC).", "r²SCAN single point with density of states (11 atoms, 144 k-points, 1,152-point k-mesh for the density of states): 14 s on 16 vCPUs (AMD EPYC).", "r²SCAN+SOC single point with density of states (11 atoms, 144 k-points, 1,152-point k-mesh for the density of states): 54 s on 16 vCPUs (AMD EPYC).", "Together these used 1.9 vCPU-hours."]}}